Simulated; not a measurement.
{"formula": "Cu2WO5", "space_group": "C2/m", "property": "refractive index and optical absorption", "method": {"name": "r²SCAN by independent particles, moved to HSE06's gap, without excitons, local fields, phonons or spin–orbit coupling", "program": "dft", "known_error": "We have no test on magnets, and in our tests on 54 other crystals with direct gaps over 1.2 eV, it missed the refractive index measured below the gap by 3% on average."}, "notes": ["The onsets share the error of HSE06's gap. In our tests on nine magnetic oxides of copper, HSE06's gap was always wider than the measured one, by 1.4 eV on average.", "The remaining notes are on the crystal's structure and ground state.", "r²SCAN can choose the wrong magnetic order, or give one to a crystal that really has none."], "caution": "Some of these results are doubtful; see the notes after them.", "structure": {"cell": {"a": 9.528, "b": 6.509, "c": 8.098, "beta": 121.19}, "sites": [["Cu", "4e", 0.25, 0.25, 0], ["Cu", "4i", 0.0577, 0, 0.198], ["W", "4i", 0.4089, 0, 0.6898], ["O", "4i", 0.1545, 0, 0.034], ["O", "4i", 0.2571, 0, 0.4403], ["O", "4i", 0.3198, 0, 0.8324], ["O", "8j", 0.0364, 0.275, 0.7511]], "relaxed_in": "r²SCAN", "starting_structure": "a calculated one from the Open Quantum Materials Database"}, "values": {"refractive_index_at_long_wavelengths": 2.04, "electronic_permittivity": 4.14, "refractive_index_at_589_nm": 2.11, "refractive_index_at_589_nm_by_polarisation": {"at 3° from c": 2.07, "along b": 2.13, "nearly perpendicular to the bc plane": 2.14}, "birefringence_at_long_wavelengths": 0.061, "birefringence_at_589_nm": 0.07, "abbe_number": 16, "onset_of_direct_absorption_at_1_per_μm_eV": 3.39, "onset_above_band_gap_eV": 0.08, "onset_of_direct_absorption_at_10_per_μm_eV": 3.51, "direct_absorption_at_589_nm_per_μm": 0, "efficiency_of_an_ideal_solar_cell_0.5_μm_thick_by_direct_absorption_percent": 1.7}, "ground_state": {"method": "r²SCAN", "program": "dft", "energy_above_hull_meV_per_atom": 69, "magnetic_order": "antiferromagnetic"}, "notes_on_the_results": {"notes": ["Every transition is moved up by 2.22 eV, which makes the least direct gap 3.38 eV, as in HSE06. The band gap in HSE06 is 3.31 eV, and without phonons nothing is absorbed between the two.", "The transition across r²SCAN's least direct gap is forbidden or nearly so: its Kane energy 2|p|²/m is under 0.01 eV. No transition at that point up to 3.0 eV higher has a mean Kane energy of 1 eV.", "The polarisations' onsets lie close together: their spread, from where one reaches 1 per μm to where all do, is 0.02 eV.", "Up to 10 eV, the mean ε₂, smoothed, has peaks of 3.1 at 4.0 eV, 3.4 at 6.4 eV, 3.9 at 7.8 eV and 4.2 at 9.1 eV.", "The shift exceeds the gap that it corrects, so the strength of the absorption near the edge is uncertain. Where that absorption is strong, the index is uncertain too, even at long wavelengths. In a magnet one shift for all transitions is crude, and those within an ion's own shell, which colour many such crystals, are missing. Its magnetic order, with its orbitals, has less symmetry than the given structure, and so adds to any difference between polarisations. Domains, or warmth, would average that part out. If p, d or f levels of W form a band edge, spin–orbit coupling mixes them, which can brighten a weak or forbidden transition, though not one that parity forbids.", "The remaining notes are on the crystal's structure and ground state.", "In its magnetic order, a distortion shifts atoms by up to 0.02 Å, which is averaged out in the structure that is given.", "Without a U, the gap in r²SCAN of a compound with moments on an open d shell can be several times too narrow."]}, "run_times": {"this_property": ["HSE06 single point with band energies (32 atoms, 24 k-points, bands at 3 k-points, spin-polarised): 15 min on 32 vCPUs (Intel Xeon).", "r²SCAN single point with independent-particle optics, 2 runs (32 atoms, 96 k-points, spin-polarised): 2.1 min (1 k-point for the optics, 61 empty bands) and 26 min (113 empty bands) on 16 vCPUs.", "Together these used 16 vCPU-hours."]}}